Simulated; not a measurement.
{"formula": "Hf2Ru5SiB2", "space_group": "P4/mbm", "property": "Bader charges", "method": {"name": "r²SCAN, with Bader's analysis of the density", "program": "our DFT code", "known_error": "In our tests on over 100 crystals, our DFT code's and VASP's mean charges of an element differed by 0.01 e in the median, and by about 0.3 e at most, in perchlorates, where our DFT code's match a calculation with all the electrons."}, "notes": ["Sites are numbered by element in the order of the structure's list, and are given only where an element's atoms differ by 0.05 e or more.", "A Bader charge is not an oxidation state: in a salt it's usually smaller, and in an alloy it also counts how the atoms share the space.", "Our own script averages the atoms' charges, and gives any maximum of the density on a bond between two like atoms of a non-metal or metalloid to those atoms.", "Electrons between the atoms, as in an electride, count as an atom's unless the density has a maximum there.", "The values leave out spin–orbit coupling."], "values": {"mean_charges_e": {"Hf": 1.74, "Ru": -0.62, "Si": 0.37, "B": -0.36}, "charges_of_unlike_sites_e": {"Ru1": -0.56, "Ru2": -0.64}, "mean_basin_volumes_Å3": {"Hf": 11.9, "Ru": 15.7, "Si": 11.7, "B": 7.6}}, "structure": {"cell": {"a": 9.24, "c": 3.025}, "sites": [["Hf", "4g", 0.1754, 0.6754, 0], ["Ru", "2c", 0, 0.5, 0.5], ["Ru", "8j", 0.069, 0.2111, 0.5], ["Si", "2a", 0, 0, 0], ["B", "4g", 0.3756, 0.8756, 0]], "relaxed_in": "r²SCAN", "starting_structure": "a calculated one from the Alexandria database"}, "ground_state": {"method": "r²SCAN", "program": "our DFT code", "energy_above_hull_meV_per_atom": 0, "magnetic_order": "none"}, "run_times": {"this_property": ["Our DFT code, r²SCAN single point with Bader charges (20 atoms, 352 k-points): 28 s on 16 vCPUs (AMD EPYC)."]}}